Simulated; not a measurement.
{"formula": "Sr2HfO4", "space_group": "I4_1/acd", "property": "band gap under pressure", "method": {"name": "r²SCAN, from cells of slightly less and more volume with the shape and atoms relaxed, at 0 K", "program": "dft", "known_error": "In our tests of r²SCAN on nine mostly stiff crystals without moments, the gap's dE/d ln V was on average 1.0 eV from the measured one and its dE/dP 7 meV per GPa, though a soft crystal's error per GPa can be many times that."}, "notes": ["The slopes leave out spin–orbit coupling, which can change them.", "The remaining notes are on the crystal's structure and ground state.", "The gap in r²SCAN is typically 20 to 30% too narrow, by our tests."], "caution": "Some of these results are doubtful; see the notes after them.", "values": {"gap_slope_with_pressure_meV_per_GPa": null, "gap_slope_with_log_volume_eV": null, "least_direct_gap_slope_with_log_volume_eV": -5.09, "hydrostatic_bulk_modulus_GPa": 127}, "structure": {"origin_choice": 2, "cell": {"a": 5.707, "c": 26.05}, "sites": [["Sr", "16d", 0, 0.25, 0.0498], ["Hf", "8a", 0, 0.25, 0.375], ["O", "16d", 0, 0.25, 0.2941], ["O", "16f", 0.2019, 0.4519, 0.125]], "relaxed_in": "r²SCAN", "starting_structure": "a calculated one from the Alexandria database"}, "ground_state": {"method": "r²SCAN", "program": "dft", "energy_above_hull_meV_per_atom": 18, "band_gap_eV": 4.68, "band_gap_with_spin_orbit_eV": 4.65, "magnetic_order": "none"}, "notes_on_the_results": {"notes": ["With 2% less and more volume (steps of 0.02 in ln V), and the shape and atoms relaxed, the pressure changes by +2.64 and −2.44 GPa, which is a bulk modulus of 127 GPa. Each 1% of volume changes a by 0.41% and c by 0.19%.", "The r²SCAN gap changes by +102 meV when squeezed and by −120 meV when stretched. Those make no single slope, as the top of the valence bands moves to another k-point when stretched. The squeezed side alone gives a dE/d ln V of −5.11 eV and the stretched side −6.00, and neither counts as a result.", "The least direct gap changes by +102 meV when squeezed and by −101 meV when stretched, so its dE/d ln V is −5.09 eV and its dE/dP is 40.1 meV per GPa.", "Its elastic constants didn't settle whether the structure is mechanically stable, and these results are for it with its symmetry kept.", "The remaining notes are on the crystal's structure and ground state.", "Another structure of this formula, one from the Materials Project in space group P4_2/ncm, lies 6 meV per atom below the crystal."]}, "run_times": {"this_property": ["r²SCAN relaxation in a fixed cell, 5 runs (28 atoms, 100 k-points): from 12 s (1 step) to 28 s (5 steps) on 16 vCPUs (AMD EPYC), summing to 99 s.", "r²SCAN single point with band energies, 3 runs (28 atoms, 25 k-points, bands at 31 k-points): 13 to 17 s each on 16 vCPUs (AMD EPYC), summing to 44 s.", "Together these used 38 vCPU-minutes."]}}